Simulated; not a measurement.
{"formula": "Ag2In2GeS6", "space_group": "Cc", "property": "vacancy", "of": {"defect": "S vacancy", "site": ["S", "4a", 0.1985, 0.0065, 0.8007], "charge": 0}, "method": {"name": "r²SCAN supercell, relaxed in a fixed cell", "program": "dft", "known_error": "In 25 pure metals the vacancy's energy was 0.3 eV from the measured one on average and up to 1.1 eV off, and five vacancies other than O's in compounds with a gap were 0.2 to 1.1 eV too low; no alloy or metallic compound was checked, and of magnetic compounds only two oxides, whose O vacancies were 0.3 and 0.9 eV too high."}, "notes": ["It is in a supercell of 66 atoms that repeats every 12.3 Å.", "In the compound the chemical potential of S is at most its element's, and wherever it is lower, the vacancy costs less by as much.", "Only the neutral defect was calculated, though in a crystal with a gap a charged one may cost less.", "An element's sites are numbered in the order in which the structure lists them.", "The remaining notes are on the crystal's structure and ground state.", "r²SCAN puts Cu's and Ag's filled d levels too high, so such a compound's gap is typically 0.6 to 1.1 eV too narrow, and can close."], "caution": "The crystal's structure or ground state is in some doubt; see the notes after the results.", "structure": {"cell": {"a": 12.338, "b": 7.255, "c": 12.313, "beta": 109.51}, "sites": [["Ag", "4a", 0, 0.0888, 0], ["Ag", "4a", 0.1991, 0.2845, 0.6499], ["In", "4a", 0.0192, 0.4062, 0.3017], ["In", "4a", 0.3398, 0.0652, 0.9984], ["Ge", "4a", 0.2724, 0.235, 0.2431], ["S", "4a", 0.0085, 0.2613, 0.4812], ["S", "4a", 0.1985, 0.0065, 0.8007], ["S", "4a", 0.2005, 0.2579, 0.0542], ["S", "4a", 0.2207, 0.4841, 0.3175], ["S", "4a", 0.3929, 0.2243, 0.6142], ["S", "4a", 0.4608, 0.2405, 0.2961]], "relaxed_in": "r²SCAN", "starting_structure": "a calculated one from the Materials Project"}, "values": {"formation_energy_with_its_atom_put_in_its_element_eV": 1.41, "the_same_with_no_atom_moved_eV": 2.61, "element_as": "orthorhombic S₈ (space group Fddd)", "change_of_net_moment_muB": 0.0}, "ground_state": {"method": "r²SCAN", "program": "dft", "energy_above_hull_meV_per_atom": 0, "magnetic_order": "none"}, "notes_on_the_results": {"notes": ["Of the sites that DFT relaxed, the cheapest is S2.", "Relaxing moves the nearest atoms: 1 Ge by 0.55 Å inwards; 1 In by 0.14 Å inwards. The distances that shorten by 0.4 Å or more, to under 3.6 Å, are 1 Ge–In from 3.68 to 2.72 Å, 1 Ag–S from 4.11 to 2.78 Å and 1 S–S from 4.38 to 3.51 Å. One further S atom moves by 1.4 Å.", "The crystal's gap in r²SCAN is 1.38 eV, and the vacancy leaves no level deep in it, and no free electrons or holes. Its filled levels lie in the valence band or near it, so any electrons that it frees lie that low, which doesn't rule out a deep donor.", "A learned potential (PET-OMat) gave DFT its first guesses, and found no other low minimum by pushing the atoms around this vacancy. From the undistorted crystal, DFT reached the same energy. Also relaxed: S3, 0.13 eV higher (its largest move is Ag's 0.71 Å and its shortest new contact is Ge–In at 2.76 Å); S6, 0.26 eV higher (its largest move is Ge's 0.49 Å and its shortest new contact is Ge–In at 2.89 Å); S4, 0.47 eV higher (its largest move is Ge's 0.50 Å and its shortest new contact is Ge–In at 2.82 Å); S5, 0.81 eV higher; S1, 0.86 eV higher.", "The remaining notes are on the crystal's structure and ground state.", "Learned potentials relaxed some other structures of this formula and put them higher, and DFT didn't calculate them, so one may still be lower."]}, "run_times": {"this_property": ["The learned potential PET-OMat, relaxations of a supercell with a vacancy (65 atoms, 6 defect positions): 1.8 min on 16 vCPUs (AMD EPYC).", "r²SCAN relaxation in a fixed cell, 13 runs (5 k-points): from 37 s (65 atoms, 6 steps) to 2.0 min (66 atoms, 11 steps) on 16 vCPUs (Intel Xeon), summing to 15 min.", "r²SCAN single point, 33 runs: from 19 s (65 atoms, 5 k-points) to 2.0 min (65 atoms, 5 k-points, spin-polarised) on 16 vCPUs, summing to 30 min.", "r²SCAN single point, 2 runs (22 atoms): 25 s (15 k-points) and 41 s (36 k-points) on 4 vCPUs (Intel Xeon).", "Together these used 13 vCPU-hours.", "Its runs, timed or not, include those on the perfect crystal, but not any shared ones behind its element's energy."]}}